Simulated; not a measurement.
{"formula": "SrCu3Sn2", "space_group": "C2/m", "property": "Mössbauer parameters", "of": {"nucleus": "119Sn"}, "method": {"name": "r²SCAN", "program": "dft", "known_error": "In our tests its isomer shifts missed 27 measured ones by 0.12 mm/s on average, and its splittings were typically a quarter off, and too large for tin(II)."}, "notes": ["The parameters are for atoms at rest. Velocities are for the γ ray of 23.87 keV. The splitting has the sign of eQVzz, for the excited level's tabulated quadrupole moment Q of −132 mb (Stone, IAEA, INDC(NDS)-0833, 2021). A site's number counts its element's sites in the structure's order.", "The isomer shift is against CaSnO₃ or SnO₂, from the density at the nucleus by a straight line that is fitted to the measured shifts of 27 sites. How well it ranks similar crystals hasn't been tested.", "Spin–orbit coupling is left out, which can move the gradients at and beside Sn. In our tests it moved some heavy elements' by next to nothing, and Bi's in Bi₂Se₃ by over half."], "structure": {"cell": {"a": 16.619, "b": 4.361, "c": 7.66, "beta": 114.78}, "sites": [["Sr", "4i", 0.1537, 0, 0.0902], ["Cu", "4i", 0.0057, 0, 0.6596], ["Cu", "4i", 0.3018, 0, 0.5323], ["Cu", "4i", 0.4177, 0, 0.3827], ["Sn", "4i", 0.1749, 0, 0.6482], ["Sn", "4i", 0.4704, 0, 0.7861]], "relaxed_in": "r²SCAN", "starting_structure": "a calculated one from the Alexandria database"}, "values": {"sites": {"Sn1": {"isomer_shift_mm_per_s": 1.78, "quadrupole_splitting_mm_per_s": -0.6, "Vzz_1e21_V_per_m2": 7.29, "asymmetry": 0.01, "Vzz_axis": "at 87° to its shortest bond (to Cu)"}, "Sn2": {"isomer_shift_mm_per_s": 1.9, "quadrupole_splitting_mm_per_s": -1.59, "Vzz_1e21_V_per_m2": 18.9, "asymmetry": 0.3, "Vzz_axis": "at 73° to its shortest bond (to Cu)"}}, "mean_isomer_shift_mm_per_s": 1.84}, "ground_state": {"method": "r²SCAN", "program": "dft", "energy_above_hull_meV_per_atom": 69, "magnetic_order": "none"}, "notes_on_the_results": {"notes": ["By Löwdin's projections, Sn1's valence shell holds 1.46 s and 3.33 p electrons, of which the p orbital along the axis of Vzz holds 1.07 electrons, and the two across it 1.13 each on average; Sn2's valence shell holds 1.44 s and 3.16 p electrons, of which the p orbital along the axis of Vzz holds 0.89 electrons, and the two across it 1.13 each on average. These counts move charge from anions to cations, so they compare only between sites with like neighbours, and to about 0.03 electron. In our tests such counts followed large changes of a gradient, but not always those of about 10%. In a few test crystals an s electron was worth about +3.6 mm/s of shift, and a p electron −0.4."]}, "run_times": {"this_property": ["r²SCAN single point with electric field gradients, 2 runs (12 atoms): 34 s (972 k-points) and 35 s (384 k-points) on 16 vCPUs (Intel Xeon).", "r²SCAN single point (12 atoms, 384 k-points): 17 s on 16 vCPUs (AMD EPYC).", "Together these used 23 vCPU-minutes."]}}